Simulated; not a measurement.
{"reaction": "[MoF₃(OH)₂(H₂O)]⁻ + H⁺ + e⁻ ⇌ [MoF₃(OH)(H₂O)₂]⁻", "what": "Reduction of Mo(IV) with 3 × fluoride, at a net charge of −1, to Mo(III), with a proton for each electron", "ligand": {"name": "fluoride", "as_a_neutral_molecule": "HF", "SMILES_without_its_movable_protons,_and_with_its_donors_numbered": "[F-:1]"}, "about": "An equilibrium in water at 25 °C and infinite dilution, of the sort that decides what wet etches, cleans and polishes dissolve and keep in solution. A complex here has one central atom, and is given in its lowest form found, with whatever number of bound waters that has. Ions and ligands are crossed to fill series, so many of these species would really precipitate, polymerise or react further, or form too slowly to be seen, and none of that is considered.", "series": ["Reduction of M(IV) with 3 × fluoride, at a net charge of −1, to M(III), with a proton for each electron", "Reduction of Mo(IV) with 3 × L, at a net charge of −1, to Mo(III), with a proton for each electron", "Reduction of Mo(IV) with n × fluoride, at a net charge of −1, to Mo(III), with a proton for each electron", "Reduction of Mo(IV) with 3 × fluoride, at a net charge of q, to Mo(III), with a proton for each electron"], "method": {"solvent": "There are two models of the water, both inside a continuum. The fuller one gives each solute 12 explicit outer waters, beyond any that are bound to its centre. The other has no outer waters. The continuum has no hydrogen bonds, and hydrates small or highly charged ions too weakly, so without outer waters a reaction that neutralises charge is often too favourable by many powers of ten.", "structures": "The learned potential OrbMol-v2, with a cheap continuum and corrections from DFT, searched the number of bound waters, the donors, the protons' places, the shape and the conformation. The lowest forms were then relaxed in B3LYP-D4 by PySCF, in C-PCM water with SMD's radii, with def2-SVP on H to F, def2-TZVP on heavier atoms (less the main groups' f functions), and diffuse functions on N, chalcogens and halogens. They were ranked by their free energy in ωB97M-V, the main method, less 8 kJ/mol for each bound water, which is our estimate of its gain from outer waters. The lowest was given outer waters, as were any close second and any likely form with one or two more bound waters, which may last only among outer ones. The lowest of those was then taken, by that method and the potential's vibrations, or by DFT's own where those were in doubt. It's used in every method. The model with no outer waters uses the form from which that cluster was begun, which needn't be its own lowest. Except under its clusters, a species is described below as it is with no outer waters.", "outer_waters": "The learned potential searched about 250 arrangements of the outer waters on that form, and B3LYP-D4 relaxed the whole of the likeliest cluster in which the solute keeps its protons and ligands. Its vibrations are from one-sided differences of DFT's forces, less the potential's estimate of their anharmonic error. A solute X has the chemical potential of X(H₂O)₁₂, less that of (H₂O)₁₂ at a twelfth of the liquid's concentration. One minimum so stands for the liquid's many arrangements. Bound waters may come off as it relaxes, which leaves more than 12 outer ones, and those further ones are subtracted at water's own chemical potential. The solute's conformation isn't searched again among the waters, so it may keep an inner hydrogen bond that they would really open. A free ligand, or an ion with only water's ligands, usually has the mean of two or three independent searches. Any CCSD(T) value with outer waters is ωB97M-V's, plus what CCSD(T) changes in the reaction without them, in which each proton is for this counted as H₃O⁺ less H₂O. There is none if a species has another form among the waters.", "free_energies": "All methods share the terms for nuclear motion: a rigid rotor with B3LYP-D4's unscaled harmonic vibrations, from differences of its forces, with Grimme's free-rotor entropy for modes under about 100 cm⁻¹. Small imaginary wavenumbers, which waters' nearly free turns often give, count as real. The terms include the spin's multiplicity and the symmetry number, which for a complex and its clusters is that of its donors on the nearest ideal polyhedron, halved if it's chiral and its ligand isn't. A linear complex has the whole molecule's, if that is larger. Other forms, conformers and orbital degeneracy aren't counted. Solutes are at 1 mol/L, and water is the pure liquid.", "stand_ins": "So it searched again, with a closed-shell element standing in for the centre, for the forms and outer waters of [MoF₃(OH)₂(H₂O)]⁻, and for the forms and outer waters of [MoF₃(OH)(H₂O)₂]⁻. DFT relaxed both results with the real element, and the second was taken if it was clearly lower or a new form.", "energies": "Final energies are single points by PySCF, in the def2-TZVPD basis with density fitting, in SMD's continuum of water at 25 °C, with SMD18's radii for Br and I and at least 2 Å for each metal. Elements past Kr have def2's scalar-relativistic core potentials, and there is no other relativity, no spin–orbit coupling and no counterpoise correction. The second continuum is C-PCM, with 1.2 times the van der Waals radii (1.32 Å for H, and at least 2.4 Å for metals) and no surface tensions. The values in a vacuum are on the same structures. There most ions with two or more negative charges don't bind their last electrons, which only the basis holds in. Open shells are unrestricted. Several fillings of the centre's open shell were tried where its levels lie close.", "water": "With outer waters, a water molecule's chemical potential is the step from (H₂O)₁₂ to (H₂O)₁₃, by the means of about 16 searches of each. Without them, it's that of one molecule in the continuum, at 55.34 mol/L.", "electrons": "The electron is at the standard hydrogen electrode, with H₂ gas at 1 bar calculated in the same method.", "properties": "Charges, spins and Wiberg's bond orders are of ωB97M-V's orbitals in SMD, in intrinsic atomic orbitals that are built on the free atoms' Hartree–Fock orbitals. The frontier levels are that calculation's too, where the lowest empty one is often a diffuse state, and the dipole is about the centre of mass.", "tests": "Of 464 species that were searched again with twice the starts, 13 came out over 14 kJ/mol lower with outer waters, which is 2.5 powers of ten in a constant, and 13 as much higher. The largest fall was 25 kJ/mol. Of 925 searches of outer waters on ions that had several, 1 ended over 25 kJ/mol above their middle one, or the lower of two. Such a stray is left out, but wouldn't be noticed in a complex with a ligand, which nearly always has only one. In 189 reactions with no outer waters, ωB97M-V/def2-QZVPPD was 2.9 kJ/mol from the main method on average (4.2% of their free energies' mean size). In 189 reactions with no outer waters, ωB97M-V by Psi4 was 0.9 kJ/mol from the main method on average (1.3% of their free energies' mean size).", "runs": "The runs below include those on rival forms, whose warnings needn't apply to the forms that are used."}, "results": [{"model": "with 12 outer waters", "equation": "[MoF₃(OH)₂(H₂O)]⁻ + H⁺ + e⁻ ⇌ [MoF₃(OH)(H₂O)₂]⁻", "known_error": "Against 76 potentials that were measured, or follow from measured constants, ωB97M-V's values with 12 outer waters were 0.20 V off on average (34% of their mean size), with a mean error of +0.12. The other methods' average misses were: PBE0-D3(BJ) 0.19, r²SCAN-D4 0.31, CCSD(T) 0.08 (on 12). Between like-charged cases that differ only in the ion or the ligand, the 104 changes were off by 35% of their measured mean size, and 96% of the 83 of 0.2 V or more had the right sign. Within one oxidation state, the 46 changes were off by 14% of their measured mean size, and 100% of the 35 of 0.2 V or more had the right sign. The check of ωB97M-V, whose marks were 0.3 V, 50% and 85%, was passed. For the 6 with this case's charges, the mean error was +0.17, with a standard deviation of 0.39. Too few have this ion or this ligand to give an error for those.", "scatter": "Independent searches of one solute's outer waters scatter by about 6 kJ/mol, which here is a standard deviation of about 0.08 in the value.", "standard potential against the hydrogen electrode, in V": {"ωB97M-V": 0.3, "PBE0-D3(BJ)": 0.2, "r²SCAN-D4": -0.05}, "agreement": "The 3 methods differ in sign, and span 0.35, or 117% of ωB97M-V's value. They share the structures and the model of the water, whose errors aren't in that spread."}, {"model": "with no outer waters", "equation": "[MoF₃(OH)₂(H₂O)]⁻ + H⁺ + e⁻ ⇌ [MoF₃(OH)(H₂O)₂]⁻", "known_error": "Against 76 potentials that were measured, or follow from measured constants, ωB97M-V's values with no outer waters were 0.47 V off on average (83% of their mean size), with a mean error of +0.43. The other methods' average misses were: PBE0-D3(BJ) 0.36, r²SCAN-D4 0.27, LC-ωPBE-D3(BJ) 0.44, CCSD(T) 0.29 (on 12). Between like-charged cases that differ only in the ion or the ligand, the 104 changes were off by 29% of their measured mean size, and 99% of the 83 of 0.2 V or more had the right sign. Within one oxidation state, the 46 changes were off by 18% of their measured mean size, and 100% of the 35 of 0.2 V or more had the right sign. The check of ωB97M-V, whose marks were 0.3 V, 50% and 85%, was missed. For the 6 with this case's charges, the mean error was +0.29, with a standard deviation of 0.45. Too few have this ion or this ligand to give an error for those.", "standard potential against the hydrogen electrode, in V": {"ωB97M-V": -0.36, "PBE0-D3(BJ)": -0.47, "r²SCAN-D4": -0.76, "LC-ωPBE-D3(BJ)": -0.31}, "agreement": "The 4 methods agree in sign, and span 0.45, or 125% of ωB97M-V's value. They share the structures and the model of the water, whose errors aren't in that spread.", "in_another_continuum": {"ωB97M-V in C-PCM": -0.47}}], "change_per_unit_of_pH_V": -0.059, "free_energy's_parts_kJ_per_mol, with H₂ as the reductant": {"ωB97M-V energy in a vacuum": 134.9, "ωB97M-V SMD solvation": -120.6, "B3LYP-D4 nuclear motion, with spin and symmetry": 20.9, "total with no outer waters": 35.2, "ωB97M-V change to the model with outer waters": -63.9, "total with 12 outer waters": -28.7}, "species": [{"species": "[MoF₃(OH)₂(H₂O)]⁻", "spin": "triplet", "spins_tried": ["triplet", "singlet"], "ωB97M-V_⟨S²⟩": 2.008, "coordination_number": 6, "shape": "distorted octahedral", "opposite_each_other": ["F and F", "F and OH", "H₂O and OH"], "bonds_to_the_centre": [{"donor": "F", "B3LYP-D4_lengths_Å": [1.975, 2.018, 2.02], "ωB97M-V_bond_orders": [0.53, 0.47, 0.46]}, {"donor": "OH", "B3LYP-D4_lengths_Å": [1.915, 1.937], "ωB97M-V_bond_orders": [0.86, 0.79]}, {"donor": "H₂O", "B3LYP-D4_lengths_Å": [2.304], "ωB97M-V_bond_orders": [0.22]}], "ωB97M-V_charges_e": {"Mo": 1.79, "F, on average": -0.68, "H₂O": 0.14, "OH, on average": -0.45}, "ωB97M-V_spin_on_the_centre": 1.83, "most_positive_proton": {"on": "O", "ωB97M-V_charge_e": 0.433, "B3LYP-D4_bond_length_Å": 0.971}, "ωB97M-V_levels_eV": {"highest filled": -7.915, "lowest empty": 0.496}, "ωB97M-V_dipole_D": 5.6, "ωB97M-V_SMD_solvation_energy_kJ_per_mol": -309.6, "B3LYP-D4_zero_point_energy_kJ_per_mol": 147.6, "symmetry_number": 1, "searched": {"relaxations by the learned potential": 704, "constitutions ranked by DFT": 27, "forms that DFT began to relax": 38}, "other_forms": [{"form": "[MoF₃(OH)₂]⁻", "spin": "triplet", "shape": "trigonal bipyramidal", "donors": {"F": 3, "OH": 2}, "free_energy_above_it_with_no_outer_waters_kJ_per_mol": {"ωB97M-V": 5.9, "PBE0-D3(BJ)": -1.4, "r²SCAN-D4": 5.7, "LC-ωPBE-D3(BJ)": 1.9}}, {"form": "[MoOF₃(H₂O)₂]⁻", "spin": "singlet", "shape": "octahedral", "donors": {"F": 3, "H₂O": 2, "O": 1}, "free_energy_above_it_with_no_outer_waters_kJ_per_mol": {"ωB97M-V": 42.7, "PBE0-D3(BJ)": 64.4, "r²SCAN-D4": 77.1, "LC-ωPBE-D3(BJ)": 64.0}}], "B3LYP-D4_harmonic_wavenumbers_cm⁻¹": "98 121 144 152 158 176 200 211 221 223 284 401 433 449 467 472 504 583 598 640 754 787 1566 3729 3741 3743 3822", "B3LYP-D4_atoms_Å": "Mo 0.000 0.000 0.000; F 1.096 0.594 1.589; F 1.455 0.601 -1.192; F -1.110 -0.575 -1.585; O -0.486 2.199 -0.488; O 0.519 -1.823 0.272; O -1.606 0.223 1.060; H -0.092 2.504 -1.322; H -1.432 2.413 -0.545; H 1.133 -1.963 1.013; H -1.445 0.516 1.973", "its_clusters_with_outer_waters": [{"hydrogen_bonds_given_to_the_outer_waters": 4, "hydrogen_bonds_taken_from_them": 6, "ωB97M-V_charge_on_them_e": -0.07, "B3LYP-D4_bonds_to_the_centre_Å": {"F": [1.971, 2.044, 2.049], "OH": [1.901, 1.944], "H₂O": [2.255]}, "ωB97M-V_chemical_potential_less_that_with_no_outer_waters_kJ_per_mol": -9.7}], "the_first_cluster's_B3LYP-D4_atoms_Å": "Mo 0.000 0.000 0.000; F 1.468 0.664 1.258; F 1.375 -0.046 -1.412; F -1.385 -0.622 -1.377; O -0.103 2.130 -0.734; O 0.175 -1.799 0.589; O -1.440 0.601 1.159; H 0.706 2.454 -1.225; H -0.890 2.364 -1.302; H 0.615 -1.952 1.463; H -1.209 1.074 1.991; O -0.908 2.141 3.445; H -0.641 2.870 2.832; H -1.716 2.446 3.884; O 1.139 -2.214 3.157; H 0.453 -2.715 3.624; H 1.110 -1.308 3.551; O -4.114 0.830 1.056; H -4.317 1.731 1.348; H -3.123 0.753 1.123; O 2.151 3.030 -1.851; H 2.699 2.843 -1.042; H 2.139 3.996 -1.933; O 1.292 0.449 3.894; H 0.476 0.979 4.002; H 1.480 0.568 2.935; O -3.758 0.593 -1.645; H -4.047 0.713 -0.707; H -2.933 0.060 -1.563; O -1.020 0.528 -3.874; H -1.346 1.411 -3.624; H -1.085 0.029 -3.035; O -5.572 -0.505 -3.397; H -5.311 -0.168 -4.267; H -4.917 -0.113 -2.771; O 2.531 4.499 2.030; H 2.735 5.364 1.642; H 1.578 4.344 1.821; O 3.405 2.378 0.465; H 2.748 1.704 0.748; H 3.196 3.158 1.032; O -0.085 3.846 1.458; H -0.120 3.252 0.669; H -0.666 4.592 1.246; O -2.185 2.695 -2.314; H -2.595 3.571 -2.257; H -2.888 2.038 -2.070"}, {"species": "[MoF₃(OH)(H₂O)₂]⁻", "spin": "quartet", "spins_tried": ["quartet"], "ωB97M-V_⟨S²⟩": 3.758, "coordination_number": 6, "shape": "octahedral", "opposite_each_other": ["F and F", "F and H₂O", "H₂O and OH"], "bonds_to_the_centre": [{"donor": "F", "B3LYP-D4_lengths_Å": [2.031, 2.052, 2.053], "ωB97M-V_bond_orders": [0.48, 0.44, 0.44]}, {"donor": "OH", "B3LYP-D4_lengths_Å": [2.051], "ωB97M-V_bond_orders": [0.58]}, {"donor": "H₂O", "B3LYP-D4_lengths_Å": [2.243, 2.268], "ωB97M-V_bond_orders": [0.26, 0.24]}], "ωB97M-V_charges_e": {"Mo": 1.5, "F, on average": -0.72, "H₂O, on average": 0.15, "OH": -0.64}, "ωB97M-V_spin_on_the_centre": 2.77, "most_positive_proton": {"on": "O", "ωB97M-V_charge_e": 0.435, "B3LYP-D4_bond_length_Å": 0.972}, "ωB97M-V_levels_eV": {"highest filled": -7.109, "lowest empty": 0.706}, "ωB97M-V_dipole_D": 15.82, "ωB97M-V_SMD_solvation_energy_kJ_per_mol": -430.2, "B3LYP-D4_zero_point_energy_kJ_per_mol": 173.5, "symmetry_number": 1, "searched": {"relaxations by the learned potential": 352, "constitutions ranked by DFT": 11, "forms that DFT began to relax": 20}, "B3LYP-D4_harmonic_wavenumbers_cm⁻¹": "75 98 108 113 122 132 146 157 163 182 187 195 311 327 422 432 433 445 460 511 592 619 712 1584 1585 3741 3744 3789 3811 3815", "B3LYP-D4_atoms_Å": "Mo 0.000 0.000 0.000; F 1.390 0.592 1.357; F -1.391 1.283 0.793; F 1.340 -1.232 -0.949; O 0.712 1.684 -1.342; O -1.515 -0.571 -1.552; O -0.642 -1.560 1.167; H -1.266 -1.272 1.849; H -2.213 0.086 -1.715; H 0.061 2.380 -1.531; H -1.162 -0.795 -2.429; H 1.063 1.418 -2.209", "its_clusters_with_outer_waters": [{"hydrogen_bonds_given_to_the_outer_waters": 4, "hydrogen_bonds_taken_from_them": 8, "ωB97M-V_charge_on_them_e": -0.24, "B3LYP-D4_bonds_to_the_centre_Å": {"F": [2.045, 2.082, 2.088], "OH": [2.073], "H₂O": [2.181, 2.183]}, "ωB97M-V_chemical_potential_less_that_with_no_outer_waters_kJ_per_mol": -73.6}], "the_first_cluster's_B3LYP-D4_atoms_Å": "Mo 0.000 0.000 0.000; F 1.429 -0.007 1.515; F -1.150 1.285 1.100; F 1.147 -1.345 -1.112; O 1.157 1.605 -0.922; O -1.469 0.172 -1.603; O -1.024 -1.630 0.769; H -1.769 -1.387 1.339; H -1.623 1.118 -1.898; H 1.171 2.528 -0.563; H -1.184 -0.317 -2.408; H 1.196 1.629 -1.913; O -1.520 3.725 0.156; H -0.590 4.033 0.203; H -1.465 2.827 0.567; O 4.013 -0.005 0.574; H 3.924 -0.059 -0.404; H 3.090 -0.050 0.902; O 3.437 -0.428 -2.143; H 3.147 0.337 -2.666; H 2.592 -0.805 -1.801; O 1.926 -2.091 3.213; H 1.369 -2.772 2.774; H 1.774 -1.297 2.658; O 1.244 3.979 0.362; H 1.928 4.620 0.119; H 1.568 3.524 1.189; O 0.253 -3.756 1.717; H -0.393 -4.282 2.210; H -0.262 -2.970 1.365; O -1.867 -3.134 -1.330; H -1.578 -2.572 -0.562; H -1.553 -2.650 -2.108; O -1.867 2.701 -2.327; H -1.726 3.168 -1.458; H -1.119 2.969 -2.882; O 2.079 2.502 2.455; H 3.053 2.494 2.301; H 1.790 1.607 2.174; O 4.748 2.350 1.706; H 4.573 1.486 1.248; H 5.393 2.143 2.398; O 0.012 -1.126 -3.489; H -0.030 -1.873 -4.104; H 0.516 -1.431 -2.698; O 1.340 1.324 -3.593; H 0.843 0.485 -3.728; H 0.908 1.976 -4.165"}], "run_times": ["a search by a learned potential (OrbMol-v2, with a cheap continuum), with single points and forces by B3LYP-D4 in C-PCM water in PySCF, 3 runs (11 to 12 atoms): 164 to 211 s each on 8 vCPUs (AMD EPYC).", "relaxation of the likeliest forms by B3LYP-D4 in C-PCM water, in PySCF, 6 runs (11 to 12 atoms): 262 to 726 s each on 8 vCPUs (AMD EPYC, Intel Xeon).", "a search by a learned potential (OrbMol-v2, with a cheap continuum and a closed-shell stand-in for the centre), with single points and forces by B3LYP-D4 in C-PCM water in PySCF, 3 runs (11 to 12 atoms): 149 to 256 s each on 8 vCPUs (AMD EPYC).", "a search by a learned potential (OrbMol-v2, with a cheap continuum), with single points by B3LYP-D4 in C-PCM water in PySCF (3 atoms): 18 s on 8 vCPUs (AMD EPYC).", "relaxation of the likeliest forms by B3LYP-D4 in C-PCM water, in PySCF (3 atoms): 17 s on 4 vCPUs (AMD EPYC).", "vibrations by B3LYP-D4 in C-PCM water, in PySCF, 4 runs (2 to 11 atoms): 5 to 382 s each on 4 vCPUs (AMD EPYC, Intel Xeon).", "def2-TZVPD single points in PySCF, in four functionals in SMD water, and in ωB97M-V also in C-PCM and a vacuum, 18 runs (2 to 12 atoms): 5 to 358 s each on 4 vCPUs (AMD EPYC, Intel Xeon).", "vibrations by B3LYP-D4 in C-PCM water, in PySCF, 2 runs (11 to 12 atoms): 111 to 165 s each on 16 vCPUs (AMD EPYC).", "a search of outer waters by a learned potential (OrbMol-v2, with a cheap continuum), 2 runs (47 to 48 atoms): 843 to 854 s each on 32 vCPUs (AMD EPYC).", "relaxation with outer waters by B3LYP-D4 in C-PCM water, in PySCF, 4 runs (47 to 48 atoms): 857 to 1,910 s each on 16 vCPUs (Intel Xeon).", "a search of outer waters by a learned potential (OrbMol-v2, with a cheap continuum), with a closed-shell stand-in for the centre, 2 runs (47 to 48 atoms): 890 to 1,522 s each on 32 vCPUs (AMD EPYC).", "vibrations with outer waters by B3LYP-D4 in C-PCM water, in PySCF, 4 runs (47 to 48 atoms): 2,160 to 2,395 s each on 32 vCPUs (AMD EPYC, Intel Xeon).", "def2-TZVPD single points in PySCF, in three functionals in SMD water, 2 runs (47 to 48 atoms): 1,016 to 1,418 s each on 16 vCPUs (AMD EPYC, Intel Xeon).", "relaxation by B3LYP-D4 in C-PCM water, in PySCF (2 atoms): 17 s on 4 vCPUs (AMD EPYC)."]}